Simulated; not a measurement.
{"formula": "SrY2S4", "space_group": "Pnma", "property": "band gap under pressure", "method": {"name": "r²SCAN, from cells of slightly less and more volume with the shape and atoms relaxed, at 0 K", "program": "dft", "known_error": "In our tests of r²SCAN on nine mostly stiff crystals without moments, the gap's dE/d ln V was on average 1.0 eV from the measured one and its dE/dP 7 meV per GPa, though a soft crystal's error per GPa can be many times that."}, "notes": ["The remaining notes are on the crystal's structure and ground state.", "The gap in r²SCAN is typically 20 to 30% too narrow, by our tests."], "values": {"gap_slope_with_pressure_meV_per_GPa": -47.6, "gap_slope_with_log_volume_eV": 2.97, "least_direct_gap_slope_with_log_volume_eV": 2.97, "hydrostatic_bulk_modulus_GPa": 62.3}, "structure": {"cell": {"a": 12.039, "b": 3.992, "c": 14.347}, "sites": [["Sr", "4c", 0.2419, 0.25, 0.162], ["Y", "4c", 0.0666, 0.25, 0.3894], ["Y", "4c", 0.0817, 0.25, 0.8994], ["S", "4c", 0.0866, 0.25, 0.578], ["S", "4c", 0.2933, 0.25, 0.8257], ["S", "4c", 0.3707, 0.25, 0.5275], ["S", "4c", 0.4763, 0.25, 0.2842]], "relaxed_in": "r²SCAN", "starting_structure": "a calculated one from the Materials Project"}, "ground_state": {"method": "r²SCAN", "program": "dft", "energy_above_hull_meV_per_atom": 0, "band_gap_eV": 2.23, "magnetic_order": "none"}, "notes_on_the_results": {"notes": ["With 2% less and more volume (steps of 0.02 in ln V), and the shape and atoms relaxed, the pressure changes by +1.28 and −1.21 GPa, which is a bulk modulus of 62.3 GPa. Each 1% of volume changes a by 0.48%, b by 0.26% and c by 0.26%.", "The r²SCAN gap changes by −62 meV when squeezed and by +57 meV when stretched, so dE/d ln V is 2.97 eV and dE/dP is −47.6 meV per GPa.", "The gap stays direct, so the least direct gap has nearly the same slope."]}, "run_times": {"this_property": ["r²SCAN relaxation in a fixed cell, 6 runs (28 atoms, 56 k-points): from 20 s (3 steps) to 43 s (5 steps) on 16 vCPUs (AMD EPYC), summing to 3.3 min.", "r²SCAN single point with band energies, 3 runs (28 atoms, 12 k-points): from 10 s (bands at 21 k-points) to 13 s (bands at 27 k-points) on 16 vCPUs (AMD EPYC), summing to 34 s.", "Together these used 62 vCPU-minutes."]}}